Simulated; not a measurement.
{"formula": "CdCl2", "space_group": "R-3m", "property": "relaxed structure and ground state", "method": {"name": "r²SCAN+rVV10", "program": "dft", "in_general": "The crystal is relaxed with density functional theory in a plane-wave PAW code, using r²SCAN+rVV10, with spin. That is r²SCAN, a meta-GGA functional, with the nonlocal rVV10 term for dispersion forces. DFT starts from a learned potential's guess (PET-MAD or PET-OMat) where that lies near the starting structure, and from the starting structure too where the guess goes far. A few collinear magnetic orders are tried wherever a moment survives, and the relaxation keeps the starting symmetry unless such an order lowers it. All this is at 0 K, for perfectly ordered crystals, without zero-point energy, spin–orbit coupling or a Hubbard U."}, "values": {"volume_Å3_per_atom": 24.67, "density_g_per_cm3": 4.11, "formation_energy_eV_per_atom": -1.429, "cohesive_energy_eV_per_atom": 2.75, "band_gap_eV": 4.11, "least_direct_gap_eV": 4.33, "magnetic_order": "none"}, "structure": {"cell": {"a": 3.833, "c": 17.451}, "sites": [["Cd", "3a", 0, 0, 0], ["Cl", "6c", 0, 0, 0.2511]], "relaxed_in": "r²SCAN+rVV10", "starting_structure": "a measured one from the Crystallography Open Database", "before_relaxation": {"space_group": "R-3m", "cell": {"a": 3.853, "c": 17.458}, "sites": [["Cd", "3a", 0, 0, 0], ["Cl", "6c", 0, 0, 0.25]]}}, "measured": ["Measured at an unlisted temperature: a = 3.853 Å and c = 17.458 Å (Zeitschrift für Kristallographie 74, 546, 1930; COD 1011332). Cells that old were often given in kX units, and so may be 0.2% too short. The relaxed volume is 1.1% smaller. In the measured cell, the relaxed fractional coordinates put every atom within 0.02 Å of its measured place."], "notes_on_the_results": {"notes": ["Relaxed CdCl₂: space group R-3m, 3 atoms in the primitive cell, 24.67 Å³ per atom, 4.11 g/cm³", "Neighbours: Cd has 6 Cl at 2.64 Å [CdCl₆ octahedron, angles 87 to 93°]. Cl has 3 Cd at 2.64 Å. The shortest Cd–Cd distance is 3.83 Å.", "The strongest bonds, judged by their lengths, form layers, and the shortest contact between those is Cl–Cl at 3.69 Å.", "Formation energy: −1.429 eV per atom, from hcp Cd (space group P6_3/mmc) and Cl₂ molecules.", "Magnetism: no moments survive from a start with parallel spins.", "Band gap (r²SCAN+rVV10): 4.11 eV, indirect, from the zone-boundary point k = (0, 0.5, 1) to Γ. The least direct gap is 4.33 eV, at Γ. Here k is in the reciprocal axes of the conventional cell."]}, "run_times": {"this_calculation": ["r²SCAN+rVV10 single point (3 atoms, 108 k-points, spin-polarised): 12 s on 4 vCPUs (AMD EPYC).", "r²SCAN+rVV10 relaxation, 2 runs (3 atoms): 10 s (500 k-points, 2 steps) and 33 s (108 k-points, 9 steps) on 4 vCPUs (AMD EPYC).", "r²SCAN+rVV10 single point with band energies, 2 runs (3 atoms, 196 k-points): 3 s (bands at 98 k-points) and 8 s (bands at 9 k-points) on 4 vCPUs (AMD EPYC).", "Together these used 4.4 vCPU-minutes."]}}